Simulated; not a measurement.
{"formula": "Ca3AlP3", "space_group": "P-1", "property": "electric field gradients and quadrupole couplings", "method": {"name": "r²SCAN+rVV10", "program": "dft", "known_error": "In our tests on 74 crystals, 83 quadrupole couplings of various elements lay typically 10% from the measured ones, and within 25% four times in five, though small ones can be far off."}, "notes": ["The gradients are for atoms at rest. Vzz is the tensor's principal value of largest size. A coupling is the size of eQVzz/h, for the isotope's tabulated quadrupole moment Q (Stone, IAEA, INDC(NDS)-0833, 2021). A site's number counts its element's sites in the structure's order.", "The remaining notes are on the crystal's structure and ground state.", "The gap in r²SCAN+rVV10 is typically 20 to 30% too narrow, by our tests."], "caution": "Some of these results are doubtful; see the notes after them.", "values": {"sites": {"Ca1": {"Vzz_1e21_V_per_m2": 2.42, "asymmetry": 0.58, "isotope": "43Ca", "quadrupole_coupling_size_MHz": 2.39, "highest_NQR_line_MHz": 0.493}, "Ca2": {"Vzz_1e21_V_per_m2": -4.4, "asymmetry": 0.75, "isotope": "43Ca", "quadrupole_coupling_size_MHz": 4.34, "highest_NQR_line_MHz": 0.876}, "Ca3": {"Vzz_1e21_V_per_m2": 2.81, "asymmetry": 0.34, "isotope": "43Ca", "quadrupole_coupling_size_MHz": 2.77, "highest_NQR_line_MHz": 0.587}, "Al": {"Vzz_1e21_V_per_m2": -1.81, "asymmetry": 0.75, "Vzz_axis": "at 23° to its shortest bond (to P)", "isotope": "27Al", "quadrupole_coupling_size_MHz": 6.42, "highest_NQR_line_MHz": 1.77}, "P1": {"Vzz_1e21_V_per_m2": -2.72, "asymmetry": 0.95}, "P2": {"Vzz_1e21_V_per_m2": 2.12, "asymmetry": 0.57}, "P3": {"Vzz_1e21_V_per_m2": 2.11, "asymmetry": 0.53}}}, "structure": {"cell": {"a": 7.062, "b": 7.039, "c": 7.772, "alpha": 65.19, "beta": 89.41, "gamma": 85.69}, "sites": [["Ca", "2i", 0.0368, 0.2877, 0.4223], ["Ca", "2i", 0.1479, 0.2402, 0.9883], ["Ca", "2i", 0.4513, 0.7376, 0.726], ["Al", "2i", 0.363, 0.674, 0.3238], ["P", "2i", 0.2366, 0.6013, 0.0775], ["P", "2i", 0.2524, 0.9749, 0.3604], ["P", "2i", 0.2967, 0.3965, 0.6304]], "relaxed_in": "r²SCAN+rVV10", "starting_structure": "a calculated one from the Open Quantum Materials Database"}, "ground_state": {"method": "r²SCAN+rVV10", "program": "dft", "energy_above_hull_meV_per_atom": 108, "magnetic_order": "none"}, "notes_on_the_results": {"notes": ["By Löwdin's projections, Al's p orbital along the axis of Vzz holds 0.68 electrons, and the two across it 0.61 each on average. These counts move charge from anions to cations, so they compare only between sites with like neighbours, and to about 0.03 electron. In our tests an imbalance of under 0.2 electron followed the gradient poorly.", "Where the asymmetry is near 1, Vzz's sign and axis say little.", "The remaining notes are on the crystal's structure and ground state.", "The crystal lies 108 meV per atom above another structure of this formula, one built by analogy with a form of Ca₃InP₃, in space group Pnma."]}, "run_times": {"this_property": ["r²SCAN+rVV10 single point with electric field gradients (14 atoms, 120 k-points): 6 s on 16 vCPUs (AMD EPYC).", "r²SCAN+rVV10 single point (14 atoms, 120 k-points): 15 s on 16 vCPUs (Intel Xeon).", "Together these used 5.6 vCPU-minutes."]}}